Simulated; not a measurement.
{"formula": "CsPuSnI6", "space_group": "P312", "property": "magnetic ground state among collinear orders", "method": {"name": "r²SCAN+U (U = 1 eV on Pu)", "program": "dft", "known_error": "Our tests don't give its error for the magnetic order of a compound of Np or Pu, and it can choose the wrong order, or give one to a crystal that really has none."}, "notes": ["The moments are spins alone, and a site's is that within a sphere whose radius is about 0.4 of its atom's shortest bond.", "The values with spin–orbit coupling rest on a further run, with no atom moved and the spins started along c. All the others leave it out. A small change in an actinide's spin doesn't show that the coupling matters little.", "The moments on plutonium are the spins alone, without the orbital moment, which opposes the spin and is usually as large or larger. The real moments on plutonium, and their order, may be quite different, or they may vanish. With five 5f electrons plutonium's real moment is about 1 μB at most, and with six it is zero, so a larger spin here doesn't mean a larger real moment."], "caution": "Some of these results are doubtful; see the notes after them.", "structure": {"cell": {"a": 8.141, "c": 8.482}, "sites": [["Cs", "1a", 0, 0, 0], ["Pu", "1d", "1/3", "2/3", 0.5], ["Sn", "1f", "2/3", "1/3", 0.5], ["I", "6l", 0.0061, 0.3735, 0.286]], "relaxed_in": "r²SCAN+U (U = 1 eV on Pu)", "starting_structure": "a calculated one from the Alexandria database"}, "values": {"magnetic_order": "ferromagnetic", "kind_of_order_is_decided_in_this_method": false, "net_moment_μB_per_formula_unit": 5.0, "magnetisation_T": 0.12, "site_moments_μB": {"Pu": 4.93}, "with_spin_orbit": {"sizes_of_spin_moments_μB": {"Pu": 4.76}, "net_spin_moment_μB_per_formula_unit": 4.86}, "without_it_on_the_same_k_points": {"sizes_of_spin_moments_μB": {"Pu": 4.93}, "net_spin_moment_μB_per_formula_unit": 5.0}}, "ground_state": {"method": "r²SCAN+U", "program": "dft", "energy_above_hull_meV_per_atom": 13}, "notes_on_the_results": {"notes": ["The magnetic order is undecided, since the lowest states are too close to rank with confidence. One of them has opposed spins and no net moment, and the values are for another. The spins lie 8.1 Å or more apart and hardly couple, so they would be paramagnetic at all but the lowest temperatures.", "This is the lowest state found from six collinear starts. With the full k-points, and relaxed only where that promised a gain, the best other state, in which the share of Pu–Pu pairs that are opposed is none at 8.12 Å, all at 8.15 Å and none at 8.48 Å, lies within 0.1 meV per Pu of it. The gap depends on the order: in r²SCAN+U and on the same k-points, another state, with opposed spins and no net moment, has a gap that is 0.05 eV wider.", "An order of the f orbitals strains the crystal by up to 0.3% and shifts atoms by up to 0.03 Å, which is averaged out in the structure that is given.", "The electrons with a U may settle in several states, and this is the lowest that a search found in this cell. The orbitals with a U have less symmetry than the starting structure, and the atoms were free to follow. A run that starts from free atoms' orbitals, with high parallel spins, ends instead in another insulating state. That lies 5 meV per atom above the lowest state that a search of the orbitals finds, with both on a starting guess that a learned potential had relaxed and DFT hadn't."]}}